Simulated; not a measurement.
{"formula": "GdMg2", "space_group": "Fd-3m", "property": "pair of antisites", "of": {"defect": "Gd and Mg on each other's sites", "charge": 0}, "method": {"name": "r²SCAN supercell, relaxed in a fixed cell", "program": "dft", "known_error": "It wasn't checked against measurement; in our tests larger cells changed it by up to 0.52 eV, and may change it by more where the two atoms aren't neighbours or leave their sites."}, "notes": ["Two nearby atoms of unlike elements, from among Gd and Mg, were exchanged in an antiferromagnetic supercell of 48 atoms that repeats every 12.1 Å, and all atoms were relaxed in the fixed cell.", "The remaining notes are on the crystal's structure and ground state.", "r²SCAN can choose the wrong magnetic order in a metal."], "caution": "The crystal's structure or ground state is in some doubt; see the notes after the results.", "values": {"energy_to_exchange_two_nearby_atoms_eV": 0.83}, "structure": {"origin_choice": 2, "cell": {"a": 8.599}, "sites": [["Gd", "8a", 0.125, 0.125, 0.125], ["Mg", "16d", 0.5, 0.5, 0.5]], "relaxed_in": "r²SCAN", "starting_structure": "a measured one from the Crystallography Open Database"}, "ground_state": {"method": "r²SCAN", "program": "dft", "energy_above_hull_meV_per_atom": 0, "magnetic_order": "antiferromagnetic"}, "notes_on_the_results": {"notes": ["The cheapest pair is Gd–Mg (3.56 Å), whose exchange takes 0.83 eV.", "The mean distance to the atoms that were nearest to each site goes from 3.60 to 3.61 Å with Mg on Gd's site (5 Gd and 11 Mg, which end at 3.53 to 3.73 Å) and from 3.04 to 3.15 Å with Gd on Mg's site (6 Mg).", "The exchanged atoms' moments: Gd −7.6 μB, against −7.6 on its own site. Each is counted in a sphere whose size follows the atom's shortest bond, so part of a change can come from that. It has a net moment of 0.60 μB.", "A learned potential (PET-OMat) gave DFT its first guesses, and found no other low minimum by pushing the atoms around this pair, leaving aside any in which it goes back. Also relaxed: Gd–Mg (3.58 Å), 0.15 eV higher; another Gd–Mg (3.56 Å), 0.16 eV higher. That comparison is only on the relaxation's coarser k-points.", "The remaining notes are on the crystal's structure and ground state.", "In its magnetic order, a distortion shifts atoms by up to 0.01 Å, which is averaged out in the structure that is given."]}, "run_times": {"this_property": ["The learned potential PET-OMat, relaxations of a supercell with an antisite pair (48 atoms, 3 defect positions): 19 s on 16 vCPUs (Intel Xeon).", "r²SCAN relaxation in a fixed cell, 5 runs (48 atoms, 16 k-points, spin-polarised): from 81 s (3 steps) to 3.9 min (4 steps) on 16 vCPUs (Intel Xeon), summing to 11 min.", "r²SCAN single point, 5 runs (spin-polarised): from 34 s (12 atoms, 500 k-points) to 9.0 min (48 atoms, 5×5×5 k-mesh) on 16 vCPUs (Intel Xeon), summing to 16 min.", "r²SCAN single point (12 atoms, 64 k-points, spin-polarised): 29 s on 4 vCPUs (Intel Xeon).", "Together these used 7.2 vCPU-hours.", "Its runs, timed or not, include those on the perfect crystal."]}}